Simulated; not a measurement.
{"material": "amorphous Ge₁₈Te₅₂S₃₀", "nominal_atomic_percent": {"Ge": 18.0, "S": 30.0, "Te": 52.0}, "how_its_cells_were_made": "A learned potential (a NEP) cooled 6 melts of about 100 atoms (starting temperature 1200 K) at 0.7 K/ps, under 0.3 GPa, and another, PET-MAD, annealed them. VASP, in r²SCAN+rVV10 without spin, then relaxed each glass's atoms and volume at 0 K. The melts were cooled under a load, which was chosen to bring six trial glasses near their measured densities. So fast a quench leaves more disorder than a real glass has, and the composition may really crystallise or unmix.", "caution": "Some of these results are doubtful; see the notes after them.", "cell": "Number 4 of 5. One cell's values scatter about the glass's.", "atoms_in_the_cell": {"Ge": 18, "S": 30, "Te": 52}, "structure": {"method": "A learned potential's quench, last relaxed in r²SCAN+rVV10 by our DFT code.", "cubic_cell_side_angstrom": 14.679, "positions_angstrom": {"Ge": [[7.42, 3.53, 0.79], [4.89, 2.71, 13.14], [9.7, 11.67, 7.84], [8.63, 13.39, 10.61], [11.75, 4.34, 10.36], [7.6, 9.8, 7.21], [9.8, 4.26, 3.11], [8.57, 5.0, 9.27], [9.0, 3.01, 6.25], [5.34, 0.11, 11.06], [3.67, 14.31, 13.97], [5.82, 9.06, 13.29], [10.64, 0.25, 8.13], [7.18, 7.99, 10.18], [9.39, 5.19, 12.91], [8.08, 1.24, 3.35], [4.03, 11.42, 0.27], [9.23, 8.71, 12.86]], "S": [[6.49, 1.23, 12.64], [10.65, 5.46, 8.72], [7.22, 2.14, 5.18], [10.1, 2.06, 2.9], [6.5, 9.84, 9.2], [2.27, 12.84, 0.32], [7.77, 3.29, 8.08], [9.74, 11.56, 10.05], [9.31, 3.35, 14.26], [5.73, 7.39, 11.81], [3.96, 10.25, 13.02], [7.7, 12.03, 6.93], [11.27, 13.03, 7.05], [10.87, 1.81, 6.53], [6.44, 12.89, 10.74], [3.37, 1.77, 14.54], [9.86, 9.49, 7.35], [11.49, 5.55, 12.33], [7.1, 6.5, 8.56], [8.79, 6.95, 14.2], [5.74, 4.43, 14.3], [7.65, 10.31, 12.98], [9.81, 4.87, 5.28], [7.8, 4.98, 2.43], [6.67, 1.61, 1.64], [3.34, 14.06, 11.78], [8.02, 4.39, 11.34], [9.32, 7.96, 10.77], [12.13, 0.64, 9.76], [8.56, 0.16, 8.89]], "Te": [[14.5, 11.99, 9.12], [12.48, 7.06, 3.55], [6.56, 11.89, 3.49], [12.98, 9.34, 5.73], [1.11, 0.68, 2.85], [4.17, 4.92, 5.87], [10.87, 2.0, 11.28], [11.33, 10.13, 13.34], [14.23, 4.78, 9.66], [3.74, 7.77, 8.29], [0.48, 8.8, 11.09], [1.78, 6.45, 6.7], [5.95, 8.15, 1.07], [12.64, 1.73, 0.19], [3.94, 13.9, 6.35], [12.76, 8.93, 9.81], [0.52, 9.38, 4.11], [2.48, 5.78, 12.8], [4.71, 1.63, 9.09], [1.59, 11.81, 4.82], [9.25, 13.6, 0.64], [1.81, 7.05, 0.53], [10.24, 13.79, 12.61], [13.71, 5.15, 5.26], [5.86, 13.24, 0.17], [2.7, 2.65, 4.91], [11.83, 10.88, 2.74], [9.09, 8.03, 4.04], [4.09, 9.82, 2.32], [11.77, 5.1, 1.65], [3.94, 11.07, 6.64], [4.72, 13.92, 3.65], [13.5, 7.16, 7.58], [11.95, 13.4, 1.38], [13.89, 2.73, 2.59], [2.1, 4.95, 2.33], [0.24, 2.29, 11.59], [14.53, 0.25, 13.57], [14.03, 13.36, 3.7], [0.07, 10.38, 0.2], [2.3, 10.11, 8.96], [4.02, 3.73, 10.92], [8.88, 13.48, 3.73], [0.29, 11.38, 12.18], [9.21, 10.06, 2.13], [14.5, 0.65, 6.92], [1.33, 14.24, 8.95], [0.78, 3.24, 7.17], [0.24, 4.24, 13.49], [13.18, 8.24, 14.21], [6.62, 8.39, 5.26], [4.55, 5.91, 3.32]]}}, "density": {"method": "The volume that VASP's r²SCAN+rVV10 gave after the learned potential's quench.", "known_error": "It was about 4% under the measured density in 32 chalcogenide glasses and films.", "g_per_cm3": 4.68}, "thermal_conductivity": {"method": "Calculated by the harmonic theory of Allen and Feldman, in r²SCAN+rVV10 without spin, by our plane-wave PAW DFT code. That relaxed the cell's atoms again at its volume, to 0.003 eV/Å, and found its force constants by perturbation theory, at 300 eV and Γ. They were interpolated to 4×4×4 wavevectors. The long-ranged forces of the Born charges are left out in this cell, where the filled and empty levels at that k-point, which may be a defect's, lie within 0.5 eV, and the levels there are smeared by 0.05 eV. A mode's diffusivity sums its couplings to the others by the heat flux, and we gave that sum's delta function a Gaussian's standard deviation of 0.39 meV, which is four spacings of the lower half of the modes. The modes have Bose–Einstein statistics, and the structure is frozen at every temperature. Anharmonicity, the long free paths of sound waves, any electrons' heat and a film's interfaces are left out.", "known_error": "It usually reads low, and it failed its check on changes. For about 35 chalcogenide glasses and films at room temperature, it gave a median of about 0.75 of the measured value, and 0.6 to 1.15 for eight in ten. Most bulk selenides read about 0.7, as did Ge₂Sb₂Te₅, the best-measured film, while one laboratory's films and two Te-rich glasses mostly read high. It followed the changes among bulk Ge–Ga–Se glasses, but among like tellurides it did worse than assuming none. Other temperatures are unchecked, and many such glasses soften or crystallise below 600 K.", "at_300_k_w_per_m_k": 0.135, "along_x_y_and_z_at_300_k_w_per_m_k": [0.095, 0.151, 0.159], "by_temperature_w_per_m_k": {"100 K": 0.12, "150 K": 0.128, "200 K": 0.132, "250 K": 0.134, "300 K": 0.135, "400 K": 0.136, "500 K": 0.137, "600 K": 0.137}}, "notes_on_the_results": {"caution": ["Some or all of this glass's cells have partly unmixed, into domains about as wide as a cell. So the values can depend on the cell's size, and needn't be a uniform glass's. "], "remarks": ["One melt gave no relaxation. The relaxation stalled."]}, "run_times": ["r²SCAN+rVV10 relaxation, perturbation theory and Allen–Feldman sums in our DFT code (100 atoms): 631 s on 16 vCPUs (AMD EPYC)."]}